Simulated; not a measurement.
{"formula": "Ca2Ir2Cu", "space_group": "Immm", "property": "electric field gradients and quadrupole couplings", "method": {"name": "r²SCAN", "program": "dft", "known_error": "These runs use's own PAW data, which differ from the ground state's."}, "notes": ["The gradients are for atoms at rest. Vzz is the tensor's principal value of largest size. A coupling is the size of eQVzz/h, for the isotope's tabulated quadrupole moment Q (Stone, IAEA, INDC(NDS)-0833, 2021).", "Spin–orbit coupling is left out, which can move the gradients at and beside Ir. In our tests it moved some heavy elements' by next to nothing, and Bi's in Bi₂Se₃ by over half."], "caution": "Some of these results are doubtful; see the notes after them.", "structure": {"cell": {"a": 4.446, "b": 5.031, "c": 8.973}, "sites": [["Ca", "4i", 0, 0, 0.3075], ["Ir", "4g", 0, 0.2561, 0], ["Cu", "2b", 0, 0.5, 0.5]], "relaxed_in": "r²SCAN", "starting_structure": "a calculated one from the Alexandria database"}, "values": {"sites": {"Ca": {"Vzz_1e21_V_per_m2": -3.12, "asymmetry": 0.93, "isotope": "43Ca", "quadrupole_coupling_size_MHz": 3.07, "highest_NQR_line_MHz": 0.597}, "Ir": {"Vzz_1e21_V_per_m2": 10.6, "asymmetry": 0.26, "Vzz_axis": "along c", "isotope": "191Ir", "quadrupole_coupling_size_MHz": 209, "highest_NQR_line_MHz": 106}, "Cu": {"Vzz_1e21_V_per_m2": -4.64, "asymmetry": 0.43, "isotope": "63Cu", "quadrupole_coupling_size_MHz": 24.7, "highest_NQR_line_MHz": 12.7}}}, "ground_state": {"method": "r²SCAN", "program": "dft", "energy_above_hull_meV_per_atom": 1, "magnetic_order": "none"}, "notes_on_the_results": {"notes": ["At Ir, a coarser mesh of k-points changes the gradient by 15%.", "By Löwdin's projections in the DFT code, Ir's d orbitals hold 8.13 electrons, and dxy + dx²−y² − (dxz + dyz)/2 − dz² is −0.32, with z along the axis of Vzz. These counts move charge from anions to cations, so they compare only between sites with like neighbours, and to about 0.03 electron. A positive imbalance makes Vzz more positive, but uneven p orbitals, which aren't counted, often outweigh it.", "The gradient at Ir is less sure than the known error says.", "At Ca and Cu, a coarser mesh of k-points may change the gradient by up to a quarter, or by 0.04 × 10²¹ V/m² where it is small.", "Where the asymmetry is near 1, Vzz's sign and axis say little."]}, "run_times": {"this_property": ["r²SCAN single point with electric field gradients (5 atoms, 3,888 k-points): 35 s on 4 vCPUs (Intel Xeon).", "r²SCAN single point with electric field gradients on a coarser k-mesh as a check (5 atoms, 2,000 k-points): 38 s on 4 vCPUs (Intel Xeon).", "r²SCAN single point (5 atoms, 864 k-points): 18 s on 4 vCPUs (AMD EPYC).", "Together these used 6.1 vCPU-minutes."]}}